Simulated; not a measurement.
{"formula": "CoF2", "space_group": "P4_2/mnm", "property": "relaxed structure and ground state", "method": {"name": "r²SCAN+D4", "program": "dft", "in_general": "The crystal is relaxed with density functional theory in a plane-wave PAW code, using r²SCAN+D4, with spin. That is r²SCAN, a meta-GGA functional, with the D4 correction for dispersion forces. DFT starts from a learned potential's guess (PET-MAD or PET-OMat) where that lies near the starting structure, and from the starting structure too where the guess goes far. A few collinear magnetic orders are tried wherever a moment survives, and the relaxation keeps the starting symmetry unless such an order lowers it. All this is at 0 K, for perfectly ordered crystals, without zero-point energy, spin–orbit coupling or a Hubbard U. D4 adds an attraction between pairs of atoms, whose strength goes by their elements, their numbers of neighbours and their estimated charges, and a term for triples. For many elements the pairs' strength can change abruptly with the number of neighbours, which put steps of up to 40 meV per atom in the energies of their measured crystals as we scaled the cells. Such steps turned up with Be, Na, Mg, K, Ca, Cr, Mn, Fe, Co, Ni, Rb, Sr, Tc, Ru, Pd, In, Sn, Cs, Ba, Eu, Re, Os, Tl and Pb, though seldom with some of them. Smaller ones, of up to about 7 meV per atom, also turned up with some of the other elements, most often Mo and W."}, "notes": ["The dispersion term of r²SCAN+D4 can change abruptly with an atom's number of neighbours. As we scaled measured crystals' cells, this put steps of up to 9 meV per atom in the energies of some with Co. We didn't check this crystal or its elements' references for such a step. One could make its cell and energy wrong."], "structure": {"cell": {"a": 4.652, "c": 3.182}, "sites": [["Co", "2a", 0, 0, 0], ["F", "4f", 0.3038, 0.3038, 0]], "relaxed_in": "r²SCAN+D4", "starting_structure": "a measured one from the Crystallography Open Database", "before_relaxation": {"space_group": "P4_2/mnm", "cell": {"a": 4.696, "c": 3.179}, "sites": [["Co", "2a", 0, 0, 0], ["F", "4f", 0.3034, 0.3034, 0]]}}, "values": {"volume_Å3_per_atom": 11.48, "density_g_per_cm3": 4.67, "formation_energy_eV_per_atom": -2.251, "band_gap_eV": 1.74, "least_direct_gap_eV": 1.79, "magnetic_order": "antiferromagnetic", "net_spin_moment_μB_per_formula_unit": 0.0, "largest_atomic_spin_moment_μB": 2.59}, "measured": ["Measured at 293 K: a = 4.696 Å and c = 3.179 Å (O'Toole and Streltsov, Acta Crystallographica B, 2001; COD 2103614). The relaxed volume is 1.8% smaller. In the measured cell, the relaxed fractional coordinates put every atom within 0.01 Å of its measured place."], "notes_on_the_results": {"notes": ["Relaxed CoF₂: space group P4_2/mnm, 6 atoms in the primitive cell, 11.48 Å³ per atom, 4.67 g/cm³", "Neighbours: Co has 6 F (2 at 2.00 and 4 at 2.05 Å) [CoF₆ octahedron, angles 78 to 102°]. F has 3 Co (1 at 2.00 and 2 at 2.05 Å). The shortest Co–Co distance is 3.18 Å.", "Formation energy: −2.251 eV per atom, from ferromagnetic fcc Co (space group Fm-3m; r²SCAN+D4 puts this form 26 meV per atom lower than hcp Co) and F₂ molecules.", "Magnetism: antiferromagnetic, with no net moment. Spins are parallel out to 3.18 Å, and opposed in all of the Co–Co pairs at 3.65 Å and in none at 4.65 Å. The spins form alternating (100) layers, 2.3 Å apart. The moments within atomic spheres, whose radii are about 0.4 of each atom's shortest bond and so grow with it, are Co ±2.59 μB.", "This is the lowest state found from ten collinear starts. On the structure relaxed from parallel spins, rougher runs with fewer k-points give the states these energies in meV per Co, by the share of Co–Co pairs that are opposed: this order (none at 3.20 Å, all at 3.65 Å and none at 4.64 Å), −16.1; half at 3.20 Å, 3/4 at 3.65 Å and none at 4.64 Å, −13.6; all at 3.20 Å, half at 3.65 Å and half at 4.64 Å, −11.2; all at 3.20 Å, half at 3.65 Å and none at 4.64 Å, −10.5; parallel, 0. With each relaxed and with the full k-points, this state lies 16.5 meV per Co below parallel spins. The list leaves out further states, from −10.0 up.", "Band gap (r²SCAN+D4): 1.74 eV, indirect, from M to A. The least direct gap is 1.79 eV, at R."]}, "run_times": {"this_calculation": ["r²SCAN+D4 single point, 17 runs: from 1 s (6 atoms, 90 k-points, light settings) to 16 s (24 atoms, 32 k-points, spin-polarised, light settings) on 4 vCPUs (AMD EPYC), summing to 2.3 min.", "r²SCAN+D4 relaxation (6 atoms, 175 k-points, spin-polarised, 6 steps): 24 s on 4 vCPUs (AMD EPYC).", "r²SCAN+D4 relaxation (6 atoms, 512 k-points, spin-polarised, 5 steps): 14 s on 16 vCPUs (AMD EPYC).", "r²SCAN+D4 single point with band energies, 2 runs (6 atoms, 512 k-points, spin-polarised): 14 s (bands at 48 k-points) and 18 s (bands at 166 k-points) on 4 vCPUs (AMD EPYC).", "Together these used 17 vCPU-minutes."]}}